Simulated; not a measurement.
{"formula": "Y7C3OI6", "space_group": "Pmma", "property": "relaxed structure and formation energy", "method": {"name": "r²SCAN+rVV10", "program": "dft", "known_error": "On layered crystals in our tests, it missed measured formation enthalpies by 0.08 eV per atom and volumes by 1.9% on average. Its competing phases and elements may have used any of our builds. Put on one zero, their energies agreed within 0.13 meV per atom in nine of ten, but about one magnetic run in fifty ended in another state."}, "notes": ["A learned potential took the relaxation's first steps, and DFT finished it. No distortion of lower symmetry was looked for, except any that an order of spins or orbitals brings, so the crystal may be unstable against one.", "The values with spin–orbit coupling rest on a further run, with no atom moved. All the others leave it out.", "The hull is built from a list of measured and predicted phases of these elements, in the same method. Most of those were relaxed by a learned potential and then loosely by DFT, which in a few left the potential's cell as it was.", "In our tests the cohesive energies of 22 transition metals missed by 0.4 eV per atom on average, and a compound carries its elements' errors in proportion.", "The states at the Fermi level are averaged over about 0.1 eV.", "A label such as Y1 counts that element's sites, in the structure's order.", "Our list of phases has no other structure of this formula, so none was compared."], "values": {"formation_energy_eV_per_atom": -1.492, "energy_above_hull_meV_per_atom": 0, "cohesive_energy_eV_per_atom": 5.32, "band_gap_eV": 0.0, "states_at_fermi_level_per_eV_per_atom": 0.24, "unenhanced_sommerfeld_coefficient_mJ_per_K2_per_mol_of_atoms": 0.56, "density_g_per_cm3": 5.1, "volume_Å3_per_atom": 27.52, "magnetic_order": "none", "formation_energy_with_spin_orbit_eV_per_atom": -1.482, "band_gap_with_spin_orbit_eV": 0.0, "states_at_fermi_level_with_spin_orbit_per_eV_per_atom": 0.24, "dimensions_of_bonding": 2, "is_polar": false, "nearest_neighbours_Å": {"Y–O": 2.16, "Y–C": 2.48, "Y–I": 2.98}, "neighbours": {"Y1": "2 O at 2.21 Å (121° apart), 2 C at 2.63 Å and 2 I at 3.07 Å [1 more I at 4.07 Å]", "Y2": "3 C (1 at 2.50 and 2 at 2.57 Å), 3 I (1 at 3.18 and 2 at 3.21 Å) and 7 Y at 3.42 to 3.71 Å [YC₃I₃ octahedron, angles 74 to 97°]", "Y3": "3 C (1 at 2.48 and 2 at 2.59 Å), 3 I (2 at 3.09 and 1 at 3.59 Å) and 3 Y (1 at 3.31 and 2 at 3.43 Å) [YC₃I₃ octahedron, uneven bonds, angles 76 to 98°]", "Y4": "1 O at 2.16 Å, 2 C at 2.49 Å, 3 I (1 at 2.98 and 2 at 3.31 Å) and 8 Y at 3.31 to 3.84 Å [YOC₂I₃ octahedron, uneven bonds, angles 71 to 101°]", "C1 and C2": "6 Y at 2.48 to 2.63 Å", "O": "4 Y (2 at 2.16 and 2 at 2.21 Å)", "I1": "4 Y at 3.31 Å", "I2": "4 Y (2 at 3.07 and 2 at 3.59 Å, the nearest two 77° apart)", "I3 and I4": "3 Y at 2.98 to 3.21 Å"}, "lowest_mixture_of_other_formulas": [{"formula": "Y16C7O2I14", "space_group": "C2/m", "share_of_atoms": 0.918, "formation_energy_eV_per_atom": -1.458, "structure_is_from": "the Materials Project"}, {"formula": "Y2CI", "space_group": "P6_3/mmc", "share_of_atoms": 0.047, "formation_energy_eV_per_atom": -0.97, "structure_is_by_analogy": true}, {"formula": "YOI", "space_group": "P4/nmm", "share_of_atoms": 0.035, "formation_energy_eV_per_atom": -3.046, "structure_is_from": "the Materials Project"}], "energy_above_that_mixture_meV_per_atom": -1}, "structure": {"cell": {"a": 22.486, "b": 3.841, "c": 10.833}, "sites": [["Y", "2e", 0.25, 0, 0.0127], ["Y", "4i", 0.0307, 0, 0.1442], ["Y", "4j", 0.1054, 0.5, 0.9318], ["Y", "4j", 0.166, 0.5, 0.2107], ["C", "2b", 0, 0.5, 0], ["C", "4i", 0.1373, 0, 0.0776], ["O", "2f", 0.25, 0.5, 0.1137], ["I", "2e", 0.25, 0, 0.3888], ["I", "2f", 0.25, 0.5, 0.7913], ["I", "4i", 0.0921, 0, 0.7103], ["I", "4j", 0.0593, 0.5, 0.3738]], "relaxed_in": "r²SCAN+rVV10", "before_relaxation": {"source": "a calculated one from the Materials Project", "space_group": "Pmma", "cell": {"a": 22.651, "b": 3.862, "c": 11.529}, "sites": [["Y", "2e", 0.25, 0, 0.0162], ["Y", "4i", 0.0305, 0, 0.1372], ["Y", "4j", 0.105, 0.5, 0.9376], ["Y", "4j", 0.1648, 0.5, 0.202], ["C", "2b", 0, 0.5, 0], ["C", "4i", 0.1366, 0, 0.076], ["O", "2f", 0.25, 0.5, 0.1128], ["I", "2e", 0.25, 0, 0.37], ["I", "2f", 0.25, 0.5, 0.8071], ["I", "4i", 0.0919, 0, 0.728], ["I", "4j", 0.0581, 0.5, 0.3574]]}}, "notes_on_the_results": {"notes": ["Through its 2 to 3 C, 0 to 2 O and 2 to 3 I, each Y shares a face with 0 to 1 Y, edges with 7 to 10 Y, and corners with 2 to 4 Y (Y–C/I–Y 109 to 180°).", "The strongest bonds, judged by their lengths, form layers, and the shortest contact between those is I–I at 3.82 Å.", "The formation energy is relative to hcp Y (ferromagnetic in r²SCAN+rVV10, unlike the real metal; the moments lower that metal by about 40 meV per Y atom), graphite, O₂ molecules and solid I₂.", "The relaxed crystal is itself among the listed phases, one from the Materials Project, and the Materials Project or the COD lists a sample in its space group.", "No lower state came from starting with parallel spins.", "Its Fermi level lies about 0.4 eV above a gap of about 1.1 eV, with 2 electrons between them for every 34 atoms."]}, "run_times": {"relaxation_and_ground_state": ["The learned potential PET-MAD, first guess at the structure, which DFT may not use (34 atoms): 16 s on 4 vCPUs (AMD EPYC).", "r²SCAN+rVV10 single point, 4 runs (34 atoms): from 17 s (42 k-points, spin-polarised, light settings) to 29 s (10 k-points, spin-polarised) on 16 vCPUs, summing to 90 s.", "r²SCAN+rVV10 relaxation, 2 runs (34 atoms): 39 s (40 k-points, 8 steps) and 74 s (112 k-points, 5 steps) on 16 vCPUs.", "r²SCAN+rVV10 single point with band energies (34 atoms, 48 k-points, bands at 72 k-points): 43 s on 16 vCPUs (AMD EPYC).", "r²SCAN+rVV10 single point with density of states (34 atoms, 24 k-points, 192-point k-mesh for the density of states): 23 s on 16 vCPUs (AMD EPYC).", "r²SCAN+rVV10+SOC single point with density of states (34 atoms, 24 k-points, 192-point k-mesh for the density of states): 4.2 min on 16 vCPUs (Intel Xeon).", "Together these used 2.3 vCPU-hours."]}}